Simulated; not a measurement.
{"formula": "Na3HoEr2Te6", "space_group": "C2/m", "property": "refractive index and optical absorption", "method": {"name": "r²SCAN+rVV10 by independent particles, moved to HSE06's gap, without excitons, local fields, phonons or spin–orbit coupling", "program": "our DFT code", "known_error": "We have no test with 4f electrons held in the core, and in our tests on 54 other crystals with direct gaps over 1.2 eV, it missed the refractive index measured below the gap by 3% on average."}, "notes": ["If p, d or f levels of Te form a band edge, spin–orbit coupling mixes them, which can brighten a weak or forbidden transition, though not one that parity forbids, and can shrink the spread between polarisations. The 4f electrons of Ho and Er are held in the core, so every transition from or to them is missing, and the real crystal can absorb light below these onsets.", "The onsets share the error of HSE06's gap. In our tests on six semiconductors with 4f electrons in the core, HSE06's gap was narrower than the measured one, mostly an edge of absorption, by 0.35 eV on average and by up to 0.6.", "Coordinates of k are in the reciprocal axes of the conventional cell.", "The remaining notes are on the crystal's structure and ground state.", "Ho and Er are calculated as trivalent, with their 4f electrons held in the core, so those moments and levels are left out. Their PAW files are pslibrary's, regenerated with an added f projector that was set by agreement with VASP.", "The gap in r²SCAN+rVV10 is typically 20 to 30% too narrow, by our tests.", "With spin–orbit coupling a gap in r²SCAN+rVV10 is usually too narrow, so it needn't be nearer the real one than the gap without.", "The ground state's values with spin–orbit coupling are our DFT code's without it, plus the changes that VASP finds in r²SCAN, since our DFT code can't add it with our PAW files that hold 4f electrons in the core."], "caution": "Some of these results are doubtful; see the notes after them.", "values": {"refractive_index_at_long_wavelengths": 2.61, "electronic_permittivity": 6.79, "refractive_index_at_589_nm": 2.91, "refractive_index_at_589_nm_by_polarisation": {"perpendicular to the ab plane": 2.71, "along a": 3.01, "along b": 3.01}, "birefringence_at_long_wavelengths": 0.172, "birefringence_at_589_nm": 0.302, "abbe_number": null, "onset_of_direct_absorption_at_1_per_μm_eV": 2.96, "onset_above_band_gap_eV": 1.15, "onset_of_direct_absorption_at_10_per_μm_eV": 3.04, "direct_absorption_at_589_nm_per_μm": 0, "efficiency_of_an_ideal_solar_cell_0.5_μm_thick_by_direct_absorption_percent": 2.9}, "structure": {"cell": {"a": 7.553, "b": 13.079, "c": 7.838, "beta": 108.74}, "sites": [["Na", "2a", 0, 0, 0], ["Na", "4g", 0, 0.3337, 0], ["Ho", "2d", 0, 0.5, 0.5], ["Er", "4h", 0, 0.1668, 0.5], ["Te", "4i", 0.2436, 0, 0.7334], ["Te", "8j", 0.245, 0.3329, 0.7335]], "relaxed_in": "r²SCAN+rVV10", "starting_structure": "a calculated one from the Alexandria database"}, "ground_state": {"method": "r²SCAN+rVV10", "program": "our DFT code", "energy_above_hull_meV_per_atom": 0, "magnetic_order_without_4f_moments": "none"}, "notes_on_the_results": {"notes": ["Every transition is moved up by 0.38 eV, which makes the least direct gap 2.50 eV, as in HSE06. The band gap in HSE06 is 1.81 eV, and without phonons nothing is absorbed between the two.", "The transition across r²SCAN+rVV10's least direct gap, at a point near k = (0, 0.8, 0), is forbidden or nearly so: its Kane energy 2|p|²/m is under 0.01 eV. The first transition at that point whose mean Kane energy is 1 eV or more lies 0.80 eV higher.", "Direct absorption that is under 1 per μm, but can still matter in a thick piece, begins at the least direct gap of 2.50 eV.", "Some polarisation reaches 1 per μm at 2.95 eV, and at 3.07 eV all of them do, a spread of 0.12 eV. The first polarisation lies along b and the last perpendicular to the ab plane, 90° apart.", "Up to 10 eV, the mean ε₂, smoothed by 0.1 eV, has peaks of 16 at 3.2 eV and 12 at 5.5 eV.", "The mean index rises by 0.3514 from 656 to 486 nm, for an Abbe number of 5.4, which doesn't count, since the crystal absorbs at or near those wavelengths.", "Sunlight (AM1.5G) offers 19.5 mA/cm² above the band gap of 1.81 eV, of which a film 500 nm thick on a mirror, with no reflection at its front, absorbs 2.1 by direct transitions. With only the radiative loss of a perfect absorber with that gap, a film's efficiency would be 2.9%. With so indirect a gap a real film also absorbs with a phonon's help, as silicon does, and could be far more efficient.", "Spin–orbit coupling, which is left out, narrows the least direct gap by an estimated 0.14 eV, and may move the onsets by as much. A solar cell's efficiency could be far from this one.", "The remaining notes are on the crystal's structure and ground state.", "The ground state's band edges weren't searched for again with spin–orbit coupling, so its gap with that may be too wide."]}, "run_times": {"this_property": ["Our DFT code, HSE06 single point with band energies (12 atoms, 36 k-points, bands at 5 k-points): 4.7 min on 16 vCPUs (Intel Xeon).", "Our DFT code, r²SCAN+rVV10 single point with independent-particle optics (12 atoms, 60 k-points, 158 bands, k·p interpolation between the k-points): 2.7 min on 4 vCPUs (Intel Xeon).", "Our DFT code, r²SCAN+rVV10 single point with independent-particle optics (12 atoms, 60 k-points, 1 k-point for the optics, 39 empty bands): 57 s on 4 vCPUs (Intel Xeon).", "Together these used 89 vCPU-minutes."]}}